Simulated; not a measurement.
{"formula": "InGaO3", "space_group": "P6_3/mmc", "property": "orbital make-up of the electronic states", "method": {"name": "r²SCAN, with Löwdin's projections of the states", "program": "our DFT code", "known_error": "In our tests on 61 crystals, our DFT code and VASP agreed within 0.05 eV on a centre and 1 point on a share nine times in ten, but another choice of orbitals often changes a share by 10 to 60% of itself, and typically moves a centre by 0.1 eV, or by 0.3 for an early metal's d and 0.7 for a metal's p."}, "notes": ["Our DFT code projects the states on free atoms' orbitals, made orthogonal by Löwdin's method, and our own script averages over energy, so counts and shares are approximate.", "A shell's centre is the mean energy of the middle 80% of its filled states, over all its element's atoms, and its marks are the means around their 10% and 90% points. Its count includes its share of the bonds, so a formally empty shell has one too.", "What a shell has below the lowest energy that is counted, as in the 2s bands of N, O and F, is left out, so its count can be short.", "Energies are from the valence-band top, and states are counted down to −12 eV, or −17 for In 5s and Ga 4s. A shell may have gaps between its marks, so its centre is a mean and needn't be a level. Weight in a distant band can pull a mark far out, and the centre too.", "The shares of the highest filled and the lowest empty state are means over any states that are degenerate with them. Those within 0.3 eV can differ, since a flatter band nearby can outweigh that state.", "The rest of the states lies in shells that aren't named, such as most elements' outer s, or in no orbital, as between the atoms.", "These states are calculated without spin–orbit coupling, which would split In 5p.", "The remaining notes are on the crystal's structure and ground state.", "The gap of an oxide of Zn, Cd, In or tetravalent Sn in r²SCAN is often half the real one."], "values": {"filled_shells": {"In 5s": {"electrons_per_atom": 0.5, "centre_eV": -4.49, "lower_mark_eV": -5.5, "upper_mark_eV": -3.1}, "In 5p": {"electrons_per_atom": 0.7, "centre_eV": -2.81, "lower_mark_eV": -4.5, "upper_mark_eV": -1.3}, "Ga 4s": {"electrons_per_atom": 0.5, "centre_eV": -5.7, "lower_mark_eV": -7.0, "upper_mark_eV": -3.7}, "Ga 4p": {"electrons_per_atom": 0.7, "centre_eV": -3.5, "lower_mark_eV": -5.3, "upper_mark_eV": -1.8}, "O 2p": {"electrons_per_atom": 4.9, "centre_eV": -2.18, "lower_mark_eV": -5.0, "upper_mark_eV": -0.3}}, "shares_within_0.3_eV_of_the_valence_band_top_percent": {"O 2p": 97, "the rest": 3}, "shares_within_0.3_eV_of_the_conduction_band_bottom_percent": {"Ga 4s": 32, "In 5s": 29, "O 2p": 5, "In 5p": 2, "Ga 4p": 2, "the rest": 31}, "shares_of_the_highest_filled_state_percent": {"O 2p": 98, "the rest": 2}, "shares_of_the_lowest_empty_state_percent": {"Ga 4s": 35, "In 5s": 33, "the rest": 32}}, "structure": {"cell": {"a": 3.321, "c": 12.046}, "sites": [["In", "2a", 0, 0, 0], ["Ga", "2c", "1/3", "2/3", 0.25], ["O", "2b", 0, 0, 0.25], ["O", "4f", "1/3", "2/3", 0.0875]], "relaxed_in": "r²SCAN", "starting_structure": "a measured one from the Crystallography Open Database"}, "ground_state": {"method": "r²SCAN", "program": "our DFT code", "energy_above_hull_meV_per_atom": 0, "magnetic_order": "none"}, "run_times": {"this_property": ["Our DFT code, r²SCAN single point with density of states (10 atoms, 243 k-points, 1,805-point k-mesh for the density of states): 6 s on 16 vCPUs (AMD EPYC)."]}}